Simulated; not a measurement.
{"formula": "HfRh7As2", "space_group": "I4/mmm", "property": "orbital make-up of the electronic states", "method": {"name": "r²SCAN, with Löwdin's projections of the states", "program": "our DFT code", "known_error": "In our tests on 61 crystals, our DFT code and VASP agreed within 0.05 eV on a centre and 1 point on a share nine times in ten, but another choice of orbitals often changes a share by 10 to 60% of itself, and typically moves a centre by 0.1 eV, or by 0.3 for an early metal's d and 0.7 for a metal's p."}, "notes": ["Our DFT code projects the states on free atoms' orbitals, made orthogonal by Löwdin's method, and our own script averages over energy, so counts and shares are approximate.", "A shell's centre is the mean energy of the middle 80% of its filled states, over all its element's atoms, and its marks are the means around their 10% and 90% points. Its count includes its share of the bonds, so a formally empty shell has one too.", "Energies are from the Fermi level, and states are counted down to −12 eV, or −17 for Hf 5d, As 4s and As 4p. A shell may have gaps between its marks, so its centre is a mean and needn't be a level. Weight in a distant band can pull a mark far out, and the centre too.", "Densities of states are of both spins, and are converged to about 5%, except beside narrow peaks and in dips. Those at the Fermi level are averaged over about 0.1 eV, so beside a steep edge they take in its tail.", "The rest of the states lies in shells that aren't named, such as most elements' outer s, or in no orbital, as between the atoms. Most metals' empty p shells aren't projected on, so their neighbours' counts and shares take in part of that weight.", "These states are calculated without spin–orbit coupling, which would split Hf 5d."], "values": {"filled_shells": {"Hf 5d": {"electrons_per_atom": 2.8, "centre_eV": -2.78, "lower_mark_eV": -4.6, "upper_mark_eV": -0.8}, "Rh 4d": {"electrons_per_atom": 8.3, "centre_eV": -2.56, "lower_mark_eV": -4.9, "upper_mark_eV": -0.8}, "As 4s": {"electrons_per_atom": 1.5, "centre_eV": -12.7, "lower_mark_eV": -13.1, "upper_mark_eV": -7.8}, "As 4p": {"electrons_per_atom": 3.3, "centre_eV": -5.27, "lower_mark_eV": -6.6, "upper_mark_eV": -1.9}}, "states_at_the_fermi_level_per_eV_per_atom": 0.65, "mean_states_per_eV_per_atom_in_ranges_from_the_fermi_level": {"−1.5 to 0 eV": 1.15, "−0.3 to 0 eV": 0.57, "0 to 0.3 eV": 0.54, "0 to 1.5 eV": 0.4}, "shares_at_the_fermi_level_percent": {"Rh 4d": 81, "Hf 5d": 5, "As 4p": 4, "As 4s": 1, "the rest": 9}, "states_at_the_fermi_level_per_eV_per_atom_of_its_element": {"Hf 5d": 0.31, "Rh 4d": 0.75, "As 4s": 0.041, "As 4p": 0.13}}, "structure": {"cell": {"a": 3.981, "c": 19.267}, "sites": [["Hf", "2a", 0, 0, 0], ["Rh", "2b", 0, 0, 0.5], ["Rh", "4d", 0, 0.5, 0.25], ["Rh", "8g", 0, 0.5, 0.1005], ["As", "4e", 0, 0, 0.3248]], "relaxed_in": "r²SCAN", "starting_structure": "a calculated one from the Alexandria database"}, "ground_state": {"method": "r²SCAN", "program": "our DFT code", "energy_above_hull_meV_per_atom": 15, "magnetic_order": "none"}, "notes_on_the_results": {"notes": ["Within 1.5 eV of the Fermi level the density of states, per eV and atom and averaged over about 0.1 eV, is highest (1.72) at −0.95 eV. Within 1.5 eV of the Fermi level it is lowest (0.22) at +1.25 eV."]}, "run_times": {"this_property": ["Our DFT code, r²SCAN single point with density of states (10 atoms, 9×9×9 k-mesh, 17×17×17 k-mesh for the density of states): 34 s on 16 vCPUs (AMD EPYC)."]}}